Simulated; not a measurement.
{"formula": "Ag4SBr2", "space_group": "P2_1/m", "property": "relaxed structure and formation energy", "method": {"name": "r²SCAN+rVV10", "program": "dft", "known_error": "On layered crystals in our tests, it missed measured formation enthalpies by 0.08 eV per atom and volumes by 1.9% on average. Its competing phases and elements may have used any of our builds. Put on one zero, their energies agreed within 0.13 meV per atom in nine of ten, but about one magnetic run in fifty ended in another state."}, "notes": ["The hull is built from a list of measured and predicted phases of these elements, in the same method. Most of those were relaxed by a learned potential and then loosely by DFT, which in a few left the potential's cell as it was.", "In our tests the cohesive energies of 22 transition metals missed by 0.4 eV per atom on average, and a compound carries its elements' errors in proportion.", "A label such as Ag1 counts that element's sites, in the structure's order.", "The formation energy is relative to fcc Ag, orthorhombic S₈ and solid Br₂.", "Our list of phases has no other structure of this formula, so none was compared.", "r²SCAN+rVV10 puts Cu's and Ag's filled d levels too high, so such a compound's gap is typically 0.6 to 1.1 eV too narrow, and can close."], "caution": "Some of these results are doubtful; see the notes after them.", "values": {"formation_energy_eV_per_atom": -0.234, "energy_above_hull_meV_per_atom": 61, "cohesive_energy_eV_per_atom": 2.91, "band_gap_eV": 0.97, "gap_is_direct": false, "least_direct_gap_eV": 1.47, "density_g_per_cm3": 6.28, "volume_Å3_per_atom": 23.54, "magnetic_order": "none", "dimensions_of_bonding": 2, "is_polar": false, "nearest_neighbours_Å": {"Ag–S": 2.42, "Ag–Br": 2.57}, "neighbours": {"Ag1": "1 S at 2.44 Å, 3 Br (1 at 2.57 and 2 at 3.25 Å) and 4 Ag (2 at 2.91, 1 at 2.92 and 1 at 2.93 Å)", "Ag2": "1 S at 2.42 Å, 3 Br (1 at 2.57 and 2 at 3.36 Å) and 4 Ag (1 at 2.92, 1 at 2.93 and 2 at 3.09 Å)", "Ag3": "2 S at 2.50 and 2.75 Å, 2 Br at 2.61 and 3.17 Å and 3 Ag (1 at 2.91, 1 at 2.97 and 1 at 3.09 Å) [AgS₂Br₂, with angles of 78 to 160°; 1 more Br at 3.65 Å]", "S": "6 Ag at 2.42 to 2.75 Å", "Br1": "4 Ag (2 at 2.57 and 2 at 3.25 Å, the nearest two 69° apart)", "Br2": "6 Ag (2 at 2.61, 2 at 3.17 and 2 at 3.36 Å, the nearest two 80° apart)"}, "lowest_mixture_of_other_formulas": [{"formula": "AgBr", "space_group": "Fm-3m", "share_of_atoms": 0.571, "formation_energy_eV_per_atom": -0.436, "structure_is_from": "the Materials Project"}, {"formula": "Ag2S", "space_group": "P2_1/c", "share_of_atoms": 0.429, "formation_energy_eV_per_atom": -0.107, "structure_is_from": "the Materials Project"}], "energy_above_that_mixture_meV_per_atom": 61}, "structure": {"cell": {"a": 5.768, "b": 6.327, "c": 9.367, "beta": 105.38}, "sites": [["Ag", "2e", -0.0698, 0.25, 0.1376], ["Ag", "2e", 0.4536, 0.25, 0.1941], ["Ag", "4f", 0.195, 0.4844, 0.3972], ["S", "2e", 0.8391, 0.25, 0.3772], ["Br", "2e", 0.1562, 0.25, 0.9356], ["Br", "2e", 0.5137, 0.25, 0.6802]], "relaxed_in": "r²SCAN+rVV10", "before_relaxation": {"source": "a calculated one from the Alexandria database", "space_group": "P2_1/m", "cell": {"a": 5.979, "b": 6.759, "c": 9.856, "beta": 105.22}, "sites": [["Ag", "2e", 0.0237, 0.25, 0.1569], ["Ag", "2e", 0.5313, 0.25, 0.1582], ["Ag", "4f", 0.1726, 0.503, 0.4098], ["S", "2e", 0.8612, 0.25, 0.3597], ["Br", "2e", 0.1882, 0.25, 0.9435], ["Br", "2e", 0.5269, 0.25, 0.6476]]}}, "notes_on_the_results": {"notes": ["DFT reaches this structure both by itself and after a learned potential has taken the relaxation's first steps. No distortion of lower symmetry was looked for, except any that an order of spins or orbitals brings, so the crystal may be unstable against one.", "The crystal's relaxation moved far from the starting structure.", "Through its 1 S and 3 Br, Ag1 shares edges with 2 Ag, and corners with 10 Ag (Ag–S/Br–Ag 69 to 154°). Through its 1 S and 3 Br, Ag2 shares edges with 2 Ag, and corners with 14 Ag (Ag–Br/S–Ag 61 to 140°). Through its 2 S and 2 Br, Ag3 shares edges with 5 Ag, and corners with 10 Ag (Ag–S/Br–Ag 61 to 142°).", "The strongest bonds, judged by their lengths, form layers, and the shortest contact between those is Ag–Br at 3.25 Å. The longer bonds between the layers would make it count as three-dimensional if all were about 0.1 Å shorter, so calling it layered says little about how firmly the layers hold.", "No moments survive from a start with parallel spins.", "The band gap is indirect, from the zone-boundary point k = (0.5, 0, −0.5) to Γ. The least direct gap lies at Γ. Here k is in the reciprocal axes of the conventional cell."]}, "run_times": {"relaxation_and_ground_state": ["The learned potential PET-MAD, first guess at the structure, which DFT may not use (14 atoms): 16 s on 4 vCPUs (AMD EPYC).", "r²SCAN+rVV10 single point, 2 runs (14 atoms, spin-polarised): 26 s (24 k-points) and 27 s (30 k-points) on 4 vCPUs (Intel Xeon).", "r²SCAN+rVV10 single point, 2 runs (14 atoms, 192 k-points): 16 to 23 s each on 16 vCPUs (Intel Xeon).", "r²SCAN+rVV10 relaxation, 5 runs (14 atoms): from 5 s (120 k-points, 2 steps) to 21 s (30 k-points, 6 steps) on 16 vCPUs, summing to 51 s.", "r²SCAN+rVV10 single point with band energies, 2 runs (14 atoms, 72 k-points): 9 s (bands at 148 k-points) and 21 s (bands at 52 k-points) on 16 vCPUs.", "Together these used 37 vCPU-minutes."]}}